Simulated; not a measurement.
{"formula": "La4MgAg5", "space_group": "P4/mmm", "property": "electric field gradients and quadrupole couplings", "method": {"name": "r²SCAN", "program": "dft", "known_error": "In our tests on 74 crystals, 83 quadrupole couplings of various elements lay typically 10% from the measured ones, and within 25% four times in five, though small ones can be far off."}, "notes": ["The gradients are for atoms at rest. Vzz is the tensor's principal value of largest size. A coupling is the size of eQVzz/h, for the isotope's tabulated quadrupole moment Q (Stone, IAEA, INDC(NDS)-0833, 2021). A site's number counts its element's sites in the structure's order."], "caution": "Some of these results are doubtful; see the notes after them.", "structure": {"cell": {"a": 3.692, "c": 18.99}, "sites": [["La", "2g", 0, 0, 0.1858], ["La", "2g", 0, 0, 0.3954], ["Mg", "1a", 0, 0, 0], ["Ag", "1d", 0.5, 0.5, 0.5], ["Ag", "2h", 0.5, 0.5, 0.0773], ["Ag", "2h", 0.5, 0.5, 0.2906]], "relaxed_in": "r²SCAN", "starting_structure": "a calculated one from the Alexandria database"}, "values": {"sites": {"La1": {"Vzz_1e21_V_per_m2": -6.95, "asymmetry": 0.0, "Vzz_axis": "along c (towards a neighbouring Mg)", "isotope": "139La", "quadrupole_coupling_size_MHz": 34.6, "highest_NQR_line_MHz": 7.42}, "La2": {"Vzz_1e21_V_per_m2": -4.63, "asymmetry": 0.0, "Vzz_axis": "along c", "isotope": "139La", "quadrupole_coupling_size_MHz": 23.1, "highest_NQR_line_MHz": 4.95}, "Mg": {"Vzz_1e21_V_per_m2": 0.12, "asymmetry": 0.0, "isotope": "25Mg", "quadrupole_coupling_size_MHz": 0.594, "highest_NQR_line_MHz": 0.178}, "Ag1": {"Vzz_1e21_V_per_m2": -0.2, "asymmetry": 0.0}, "Ag2": {"Vzz_1e21_V_per_m2": -2.0, "asymmetry": 0.0}, "Ag3": {"Vzz_1e21_V_per_m2": 0.52, "asymmetry": 0.0}}}, "ground_state": {"method": "r²SCAN", "program": "dft", "energy_above_hull_meV_per_atom": 60, "magnetic_order": "none"}, "notes_on_the_results": {"notes": ["At Mg, Ag1, Ag2 and Ag3, a coarser mesh of k-points may change the gradient by up to a quarter, or by 0.04 × 10²¹ V/m² where it is small."]}, "run_times": {"this_property": ["r²SCAN single point with electric field gradients, 2 runs (10 atoms): 18 s (864 k-points) and 23 s (1,452 k-points) on 16 vCPUs (AMD EPYC)."]}}